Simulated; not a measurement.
{"formula": "Pd2AuZn6", "space_group": "P-62m", "property": "Bader charges", "method": {"name": "r²SCAN, with Bader's analysis of the density", "program": "our DFT code", "known_error": "In our tests on over 100 crystals, our DFT code's and VASP's mean charges of an element differed by 0.01 e in the median, and by about 0.3 e at most, in perchlorates, where our DFT code's match a calculation with all the electrons."}, "notes": ["A Bader charge is not an oxidation state: in a salt it's usually smaller, and in an alloy it also counts how the atoms share the space.", "Our own script averages the atoms' charges, and gives any maximum of the density on a bond between two like atoms of a non-metal or metalloid to those atoms.", "Electrons between the atoms, as in an electride, count as an atom's unless the density has a maximum there.", "The values leave out spin–orbit coupling."], "values": {"mean_charges_e": {"Pd": -0.64, "Au": -0.8, "Zn": 0.35}, "mean_basin_volumes_Å3": {"Pd": 17.7, "Au": 20.1, "Zn": 12.8}}, "structure": {"cell": {"a": 7.383, "c": 2.801}, "sites": [["Pd", "2c", "1/3", "2/3", 0], ["Au", "1b", 0, 0, 0.5], ["Zn", "3f", 0.3073, 0, 0], ["Zn", "3g", 0.625, 0, 0.5]], "relaxed_in": "r²SCAN", "starting_structure": "a calculated one from the Alexandria database"}, "ground_state": {"method": "r²SCAN", "program": "our DFT code", "energy_above_hull_meV_per_atom": 70, "magnetic_order": "none"}, "run_times": {"this_property": ["Our DFT code, r²SCAN single point with Bader charges (9 atoms, 882 k-points): 38 s on 4 vCPUs (AMD EPYC)."]}}